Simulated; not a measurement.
{"formula": "RbCa2PuCl8", "space_group": "P2/m", "property": "effective masses", "method": {"name": "r²SCAN+rVV10 without spin–orbit coupling or phonons, as the bare bands' conductivity masses, averaged over each edge's carriers at 300 K", "program": "The DFT code and BoltzTraP2 26.3.1"}, "notes": ["A carrier's mass is the harmonic mean over directions.", "The distance to the next band is the least at one k-point, among the states within 0.1 eV of the edge.", "A density-of-states mass is that of one band with both spins which would hold as many carriers.", "The moments are held in their order, which a real crystal may have lost at 300 K. Another order, even of nearly the same energy, can halve or double a heavy mass.", "Values are capped at 50 mₑ. A heavier mass is only rough, and the interpolation's noise can make it far too light.", "In reality an actinide's 5f bands are much changed by spin–orbit coupling and by correlation, which are left out, so the figures for any edge that is made of them are only a rough guide.", "Coordinates of k are in the reciprocal axes of the conventional cell.", "The remaining notes are on the crystal's structure and ground state.", "A partly filled 5f shell has several states in r²SCAN, and a calculation can end in one that is up to 0.1 eV per atom above the lowest, with another gap and another ranking of the magnetic orders.", "r²SCAN puts the filled 5f levels of plutonium too high and the empty ones too low, so the real gap may be much wider than r²SCAN's, as it was by 1.5 to 2 eV in our tests of three dioxides.", "With spin–orbit coupling a gap in r²SCAN+rVV10 is usually too narrow, so it needn't be nearer the real one than the gap without.", "r²SCAN+rVV10 can choose the wrong magnetic order, or give one to a crystal that really has none."], "caution": "Some of these results are doubtful; see the notes after them.", "structure": {"cell": {"a": 6.455, "b": 8.621, "c": 6.512, "beta": 90.68}, "sites": [["Rb", "1a", 0, 0, 0], ["Ca", "2l", 0.5, 0.246, 0.5], ["Pu", "1b", 0, 0.5, 0], ["Cl", "2m", 0.2668, 0, 0.6098], ["Cl", "2n", 0.2606, 0.5, 0.657], ["Cl", "4o", 0.2621, 0.285, 0.1549]], "relaxed_in": "r²SCAN+rVV10", "starting_structure": "a calculated one from the Alexandria database"}, "values": {"electron_mass_mₑ": 30, "electron_masses_by_direction_mₑ": {"at 18° from the normal to the ab plane": 12, "at 18° from a": "over 50", "along b": "over 50"}, "electron_density_of_states_mass_mₑ": 11, "effective_density_of_conduction_states_at_300_K_per_cm3": 9.2e+20, "conduction_bottom_at": "zone-boundary point k = (0.5, 0, 0)", "distance_to_the_next_conduction_band_of_its_spin_eV": 0.0, "distance_to_the_conduction_bottom_of_the_other_spin_eV": 1.61, "hole_mass_mₑ": "over 50", "hole_masses_by_direction_mₑ": {"at 18° from c": "over 50", "at 18° from the normal to the bc plane": "over 50", "along b": "over 50"}, "hole_density_of_states_mass_mₑ": 15, "effective_density_of_valence_states_at_300_K_per_cm3": 1.5e+21, "valence_top_at": "zone-boundary point k = (0, 0.5, 0)", "distance_to_the_next_valence_band_of_its_spin_eV": 0.2, "distance_to_the_valence_top_of_the_other_spin_eV": 1.92}, "ground_state": {"method": "r²SCAN+rVV10", "program": "dft", "energy_above_hull_meV_per_atom": 80, "magnetic_order": "ferromagnetic", "kind_of_order_is_decided_in_this_method": false}, "notes_on_the_results": {"notes": ["Electrons, whose edge lies at the zone-boundary point k = (0.5, 0, 0): 12.5 mₑ at 18° from the normal to the ab plane, 60 at 18° from a and 360 along b, with a harmonic mean of 30.2. Their density-of-states mass, that of one band with both spins which would hold as many carriers as all their valleys do, is 11.0 mₑ. At the edge's own wavevector, the next band of its spin lies 0.11 eV higher. Among the states within 0.1 eV of the edge, that vertical distance falls to zero. The other spin's edge lies about 1.61 eV higher.", "Holes, whose edge lies at the zone-boundary point k = (0, 0.5, 0): 80 mₑ at 18° from c, 390 at 18° from the normal to the bc plane and 18000 along b, with a harmonic mean of 200. Their density-of-states mass, that of one band with both spins which would hold as many carriers as all their valleys do, is 15.0 mₑ. At the edge's own wavevector, the next band of its spin lies 0.26 eV lower. Among the states within 0.1 eV of the edge, that vertical distance falls to about 0.20 eV. The other spin's edge lies about 1.92 eV lower.", "The gap of these bands, 0.98 eV, is well under HSE06's, 3.62, so their edges may be other states than the real ones, or have other shapes.", "The remaining notes are on the crystal's structure and ground state.", "The ground state's moments on plutonium are the spins alone, without the orbital moments that spin–orbit coupling brings. The real moments on plutonium, and their order, may be quite different, or they may vanish.", "The magnetic order is undecided, since the orders that were compared may have ended in different structures or states."], "on_the_method": {"known_error": "We have no test on magnets or on bands as narrow as its electrons' and holes', whose masses depend strongly on the functional, and whose real carriers often hop as small polarons."}}, "run_times": {"this_property": ["r²SCAN+rVV10 single point with band energies, 4 runs (12 atoms, 120 k-points, spin-polarised): from 71 s (bands at 52 k-points) to 2.0 min (bands at 320 k-points) on 16 vCPUs (Intel Xeon), summing to 6.2 min.", "BoltzTraP2, band interpolation and Boltzmann transport (12 atoms, 4 bands, 110 irreducible k-points): 4 s on 4 vCPUs (Intel Xeon).", "Together these used 99 vCPU-minutes."]}}